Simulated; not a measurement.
{"material": "amorphous SiO₂/largely crystalline HfO₂ with an oxide layer of 50% V and 50% Y", "family": "dipole layers between amorphous silica and largely crystalline hafnia", "design": {"dopant": "V", "codopant": "Y", "share": 50}, "added_cations_1e14_per_cm2": {"V": 3.63, "Y": 3.63}, "method": "Learned potentials made this structure. NEP89 quenched the two films, and PET-MAD relaxed them, and then, with every mass set to 25 u, melted the middle of the stack at 5000 K, held it at 3200 K for 4.5 ps, cooled it to 1400 K in 9 ps and then to 100 K, and relaxed it. r²SCAN at 500 eV (PAW, Γ point, dipole correction) then relaxed it for up to 12 steps, towards 0.12 eV/Å. Atoms tagged 0 stayed where the potentials put them, and those tagged 2 moved as one body. The undoped stacks' and crystalline oxides' values were calculated beforehand in the DFT code, with the same PAW files. A threshold shift is the vacuum step of a blank, which is the same stack with a layer of HfO₂, less this stack's.", "check_against_measurements": "This method missed its check: for six elements, differences between mean shifts were 0.32 V off, where 0.25 was allowed and predicting no change gives 0.44. That supports a large change's direction, and not its size. The other quantities are unchecked. No measured shift was compared for V. Measured with Y alone, in other stacks: −0.14 V for 0.1 nm of its oxide, and −0.22 V for 0.7 nm (Zheng et al., IEEE Transactions on Electron Devices, 2022).", "limits": "There is no silicon channel, gate metal or fixed charge, and the layer was put at the interface by hand. The potentials have no explicit long-range electrostatics. PET-MAD's energies favour large dipoles more than r²SCAN's do, so it probably exaggerates differences between layers. The slab's free faces can set its gap. The melt's height is fixed by an assumed volume for each oxide, which the added thickness mostly repeats.", "note": "This is one small glass. Its step scatters from glass to glass by 0.6 to 1.2 V, depending on the layer, so only the mean of many is a prediction. A state's shares are as the DFT code divides it among the atoms, and another division would give other shares.", "zero_of_the_shifts": "The blank only adds HfO₂ to HfO₂, which should shift nothing, yet its vacuum step lies 0.26 ± 0.05 V from that of the stack with no layer, for an unknown cause. So the zero of these shifts is unsure by about that much, and those from the blank were mostly more negative than the measured ones. This layer's mean shift is negative from the blank and positive from the stack with no layer, so the calculation doesn't show which way it moves a threshold.", "threshold_shift_of_all_cells_V": {"mean": -0.261, "standard_error": 0.068, "cells": 127, "mean_from_the_stack_with_no_layer": 0.007}, "r2SCAN": {"vacuum_step_hafnia_less_silica_eV": -0.994, "slab_gap_eV": 2.42, "highest_filled_state_shares": {"Si": 0.01, "O": 0.94, "Hf": 0.0, "Y": 0.05, "V": 0.01}, "lowest_empty_state_shares": {"Si": 0.0, "O": 0.26, "Hf": 0.03, "Y": 0.01, "V": 0.7}, "threshold_shift_V": -0.859, "largest_force_left_eV_per_angstrom": 0.12, "dopants": {"V": {"effective_coordination_number": 4.06, "oxygen_bond_angstrom": 1.725, "share_of_its_oxygens_on_Si": 0.06, "share_of_its_oxygens_on_Hf": 0.71}, "Y": {"effective_coordination_number": 4.67, "oxygen_bond_angstrom": 2.241, "share_of_its_oxygens_on_Si": 0.47, "share_of_its_oxygens_on_Hf": 0.24}}, "Si_O_Si_bridges": 45, "oxygens_on_one_Si": 6, "O_O_bonds": 0}, "structure_from_the_learned_potentials": {"cell_angstrom": [10.5, 10.5, 30.0], "elements": "Si Si Si O O O O O Si O O O O O O O O O Si O Si O O O Si O O O O O Si O Si O O Si Si O Si Si Si O O O Si O O O Si O O Si O Si Si O O O O O O O O Si O O O Si Si O Si Si Hf O O Hf Hf O Hf O O O O O O Hf O Hf O Hf Hf O O Hf Hf O O O O Hf O O Hf O O O O Hf Hf Hf O Hf O O O O O Hf O O O O O Hf O Hf Hf O Hf O O O Hf O Hf O O O O O Hf O O O O O O O O Y O V Y V O O V O V O O O O Y Y O O O", "tags": "101000110010010110110100101010110101100011110110011011010001100101011000122122212221121222221212122211121121112211112121112121221111222221211121111111111111111111111111", "positions_angstrom": [[3.565, 7.963, 12.693], [5.356, 6.507, 6.052], [5.556, 1.499, 9.414], [4.18, 5.397, 5.891], [1.628, 4.806, 5.82], [1.114, 8.47, 7.986], [4.932, 2.307, 10.665], [4.76, 3.963, 12.654], [8.049, 5.33, 6.264], [6.78, 2.412, 8.717], [9.034, 3.455, 14.692], [6.089, 2.103, 6.2], [2.906, 4.525, 8.116], [0.603, 2.164, 12.504], [0.042, 10.028, 6.188], [8.534, 3.07, 11.809], [4.238, 6.488, 12.6], [6.75, 5.894, 5.459], [2.94, 5.605, 9.288], [4.408, 9.131, 11.938], [1.043, 8.726, 6.394], [5.553, 7.994, 9.921], [2.514, 9.02, 5.835], [9.442, 9.755, 8.52], [0.591, 1.81, 9.66], [4.476, 9.098, 7.738], [2.105, 7.779, 12.004], [7.927, 3.803, 6.772], [1.436, 10.247, 12.718], [8.487, 1.21, 6.969], [8.753, 4.638, 11.392], [1.883, 1.14, 10.424], [0.017, 8.71, 9.144], [7.685, 5.424, 12.279], [3.513, 2.834, 6.178], [1.91, 1.168, 12.052], [9.471, 1.742, 11.977], [0.571, 7.324, 5.734], [4.574, 1.642, 6.552], [4.758, 7.742, 8.572], [4.815, 2.339, 12.299], [9.761, 1.291, 10.448], [5.943, 0.059, 10.105], [8.999, 0.691, 13.033], [0.358, 5.767, 6.173], [0.788, 3.389, 10.022], [0.614, 9.233, 10.514], [5.62, 6.753, 7.635], [9.351, 6.058, 8.698], [1.526, 5.79, 10.057], [8.821, 4.964, 9.798], [4.083, 9.208, 6.158], [4.03, 5.114, 10.377], [1.078, 4.616, 11.061], [9.804, 0.37, 7.392], [9.666, 7.389, 9.531], [4.896, 7.964, 5.433], [0.142, 5.61, 7.794], [4.504, 1.344, 8.156], [10.13, 8.374, 12.916], [2.265, 4.508, 12.182], [0.369, 1.413, 8.096], [4.37, 0.25, 5.734], [3.816, 5.061, 11.981], [9.456, 5.36, 5.437], [10.273, 4.994, 11.942], [3.315, 7.041, 8.739], [0.895, 8.833, 12.039], [5.788, 9.19, 11.008], [8.207, 6.273, 7.584], [3.06, 4.377, 6.492], [7.349, 2.369, 7.181], [2.907, 7.551, 19.14], [9.897, 5.246, 24.511], [6.4, 8.053, 24.566], [6.189, 7.688, 19.257], [1.15, 9.204, 24.135], [9.899, 10.496, 24.512], [8.148, 3.954, 24.14], [2.77, 9.169, 20.491], [1.149, 7.735, 22.745], [1.147, 5.21, 22.553], [2.897, 5.247, 24.506], [6.704, 7.365, 17.258], [1.251, 9.187, 15.685], [2.899, 1.371, 23.036], [3.246, 8.241, 14.232], [8.151, 9.204, 24.139], [6.396, 2.804, 24.567], [6.398, 1.368, 23.042], [1.148, 3.955, 24.134], [8.146, 2.483, 22.753], [6.805, 1.258, 20.902], [2.899, 6.621, 23.036], [8.159, 2.926, 20.443], [4.657, 10.46, 22.554], [4.637, 8.957, 18.793], [2.9, 8.057, 24.562], [4.654, 5.211, 22.555], [4.649, 3.954, 24.137], [2.889, 1.163, 20.923], [2.903, 6.441, 20.911], [1.06, 10.402, 20.42], [8.149, 7.734, 22.75], [5.357, 4.225, 15.542], [0.982, 9.091, 18.657], [8.148, 5.207, 22.556], [1.044, 0.135, 17.095], [5.098, 0.276, 17.078], [2.976, 2.36, 19.174], [4.651, 7.735, 22.748], [9.896, 1.368, 23.039], [9.971, 9.209, 20.647], [9.941, 3.885, 20.281], [0.652, 1.319, 15.536], [6.393, 3.874, 20.211], [8.148, 10.458, 22.557], [8.057, 10.062, 20.539], [6.398, 5.245, 24.514], [9.634, 1.185, 20.88], [2.863, 3.927, 20.361], [10.113, 6.541, 20.882], [1.147, 10.46, 22.552], [0.999, 5.081, 20.49], [9.902, 8.056, 24.562], [4.527, 10.251, 20.439], [4.652, 9.204, 24.137], [1.146, 2.483, 22.745], [10.046, 7.661, 19.199], [2.567, 3.88, 15.228], [6.188, 6.496, 20.897], [9.372, 7.016, 17.288], [6.4, 6.618, 23.04], [4.649, 2.485, 22.747], [9.898, 6.619, 23.038], [6.399, 10.494, 24.515], [2.9, 10.497, 24.505], [1.29, 1.306, 18.818], [2.897, 2.807, 24.56], [3.023, 10.333, 17.056], [4.809, 5.045, 20.47], [4.302, 1.76, 15.982], [9.899, 2.806, 24.564], [4.849, 9.225, 15.905], [6.223, 9.177, 20.779], [1.225, 6.352, 18.896], [7.015, 8.795, 11.932], [7.018, 10.411, 18.436], [4.569, 1.155, 18.93], [0.558, 3.2, 14.558], [8.127, 8.239, 19.384], [8.008, 0.929, 17.485], [8.087, 7.46, 13.128], [8.038, 7.23, 16.23], [6.045, 1.926, 13.184], [8.296, 8.586, 15.108], [3.116, 8.782, 15.907], [3.596, 3.646, 17.777], [3.973, 3.448, 16.069], [7.768, 6.066, 15.008], [3.308, 1.69, 12.631], [9.406, 0.006, 16.982], [4.569, 6.329, 18.932], [9.919, 10.03, 14.575], [7.055, 3.762, 14.09], [2.992, 7.546, 16.988], [8.35, 2.241, 18.524], [6.891, 1.248, 16.276]]}, "structure_after_r2SCAN": {"cell_angstrom": [10.5, 10.5, 30.0], "elements": "Si Si Si O O O O O Si O O O O O O O O O Si O Si O O O Si O O O O O Si O Si O O Si Si O Si Si Si O O O Si O O O Si O O Si O Si Si O O O O O O O O Si O O O Si Si O Si Si Hf O O Hf Hf O Hf O O O O O O Hf O Hf O Hf Hf O O Hf Hf O O O O Hf O O Hf O O O O Hf Hf Hf O Hf O O O O O Hf O O O O O Hf O Hf Hf O Hf O O O Hf O Hf O O O O O Hf O O O O O O O O Y O V Y V O O V O V O O O O Y Y O O O", "tags": "101000110010010110110100101010110101100011110110011011010001100101011000122122212221121222221212122211121121112211112121112121221111222221211121111111111111111111111111", "positions_angstrom": [[3.661, 8.047, 12.706], [5.356, 6.507, 6.052], [5.567, 1.503, 9.4], [4.18, 5.397, 5.891], [1.628, 4.806, 5.82], [1.114, 8.47, 7.986], [4.951, 2.315, 10.646], [4.834, 3.996, 12.624], [8.049, 5.33, 6.264], [6.78, 2.412, 8.717], [9.264, 3.628, 14.619], [6.089, 2.103, 6.2], [2.906, 4.525, 8.116], [0.658, 2.293, 12.436], [0.042, 10.028, 6.188], [8.55, 3.184, 11.834], [4.252, 6.534, 12.616], [6.75, 5.894, 5.459], [2.964, 5.606, 9.288], [4.494, 9.181, 11.9], [1.043, 8.726, 6.394], [5.572, 7.998, 9.906], [2.514, 9.02, 5.835], [9.442, 9.755, 8.52], [0.614, 1.852, 9.64], [4.476, 9.098, 7.738], [2.176, 7.892, 12.07], [7.927, 3.803, 6.772], [1.48, 10.374, 12.687], [8.487, 1.21, 6.969], [8.797, 4.759, 11.451], [1.921, 1.2, 10.394], [0.017, 8.71, 9.144], [7.827, 5.612, 12.37], [3.513, 2.834, 6.178], [1.958, 1.287, 12.019], [9.519, 1.874, 11.972], [0.571, 7.324, 5.734], [4.574, 1.642, 6.552], [4.758, 7.742, 8.572], [4.875, 2.378, 12.278], [9.783, 1.38, 10.45], [5.987, 0.067, 10.048], [9.039, 0.838, 13.034], [0.358, 5.767, 6.173], [0.829, 3.437, 9.965], [0.644, 9.253, 10.499], [5.62, 6.753, 7.635], [9.351, 6.058, 8.698], [1.563, 5.829, 10.069], [8.854, 4.996, 9.837], [4.083, 9.208, 6.158], [4.062, 5.143, 10.378], [1.129, 4.627, 11.035], [9.804, 0.37, 7.392], [9.675, 7.392, 9.527], [4.896, 7.964, 5.433], [0.142, 5.61, 7.794], [4.504, 1.344, 8.156], [10.233, 8.532, 12.973], [2.315, 4.524, 12.17], [0.369, 1.413, 8.096], [4.37, 0.25, 5.734], [3.876, 5.101, 11.988], [9.456, 5.36, 5.437], [10.36, 5.006, 11.96], [3.315, 7.041, 8.739], [0.963, 8.937, 12.036], [5.858, 9.21, 10.963], [8.207, 6.273, 7.584], [3.06, 4.377, 6.492], [7.349, 2.369, 7.181], [3.232, 8.334, 19.078], [10.225, 6.068, 24.402], [6.728, 8.874, 24.457], [6.534, 8.472, 19.183], [1.478, 10.026, 24.026], [10.227, 11.317, 24.403], [8.476, 4.775, 24.031], [3.122, 9.986, 20.376], [1.477, 8.556, 22.636], [1.475, 6.031, 22.444], [3.225, 6.068, 24.398], [7.011, 7.895, 17.267], [1.558, 9.702, 15.655], [3.227, 2.192, 22.928], [3.484, 8.449, 14.245], [8.479, 10.024, 24.031], [6.724, 3.625, 24.458], [6.726, 2.188, 22.933], [1.476, 4.776, 24.026], [8.474, 3.304, 22.644], [7.146, 2.059, 20.759], [3.227, 7.442, 22.928], [8.486, 3.704, 20.275], [4.985, 11.281, 22.445], [5.003, 9.762, 18.658], [3.228, 8.878, 24.453], [4.982, 6.032, 22.446], [4.977, 4.775, 24.028], [3.214, 1.987, 20.801], [3.225, 7.248, 20.825], [1.383, 11.208, 20.298], [8.477, 8.555, 22.642], [5.641, 4.732, 15.3], [1.296, 9.86, 18.58], [8.476, 6.028, 22.448], [1.392, 0.802, 16.94], [5.358, 0.874, 16.947], [3.297, 3.138, 19.027], [4.979, 8.556, 22.64], [10.224, 2.189, 22.93], [10.312, 10.007, 20.589], [10.274, 4.669, 20.139], [1.036, 1.807, 15.285], [6.729, 4.673, 20.097], [8.476, 11.279, 22.448], [8.399, 10.856, 20.449], [6.726, 6.066, 24.405], [9.964, 1.991, 20.742], [3.201, 4.732, 20.197], [10.427, 7.316, 20.792], [1.475, 11.281, 22.444], [1.33, 5.859, 20.39], [10.23, 8.877, 24.454], [4.866, 11.07, 20.319], [4.98, 10.026, 24.028], [1.474, 3.304, 22.636], [10.375, 8.443, 19.141], [2.802, 4.458, 15.04], [6.531, 7.289, 20.804], [9.752, 7.686, 17.295], [6.728, 7.439, 22.932], [4.977, 3.306, 22.638], [10.226, 7.44, 22.929], [6.727, 11.316, 24.406], [3.228, 11.318, 24.396], [1.655, 2.047, 18.625], [3.225, 3.628, 24.452], [3.331, 10.894, 16.944], [5.14, 5.834, 20.378], [4.5, 2.38, 15.885], [10.227, 3.627, 24.455], [5.114, 9.857, 15.708], [6.558, 9.995, 20.67], [1.563, 7.144, 18.831], [7.108, 8.849, 11.861], [7.318, 11.169, 18.229], [4.857, 1.91, 18.764], [0.799, 3.693, 14.322], [8.463, 9.075, 19.267], [8.297, 1.686, 17.279], [8.204, 7.671, 13.206], [8.375, 7.738, 16.274], [6.103, 1.914, 13.138], [8.496, 9.034, 15.095], [3.41, 9.303, 15.8], [3.891, 4.387, 17.588], [4.214, 4.073, 15.896], [8.22, 6.472, 15.176], [3.352, 1.778, 12.619], [9.7, 0.737, 16.835], [4.89, 7.126, 18.876], [10.178, 10.368, 14.544], [7.222, 3.597, 14.148], [3.36, 8.15, 16.955], [8.631, 2.979, 18.344], [7.127, 1.984, 16.065]]}, "run_times": ["melt and quench of 2 cells with the learned potential PET-MAD, 64 runs (168 atoms): 2,280 to 5,525 s each on 4 vCPUs (AMD EPYC, Intel Xeon).", "r²SCAN relaxation, 128 runs (168 atoms): 89 to 735 s each on 16 vCPUs (AMD EPYC, Intel Xeon).", "HSE06 single point, 4 runs (168 atoms): 454 to 712 s each on 16 vCPUs (AMD EPYC)."]}